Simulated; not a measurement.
{"formula": "BiIn2AlSe6", "space_group": "C2/c", "property": "orbital make-up of the electronic states", "method": {"name": "r²SCAN+rVV10, with Löwdin's projections of the states", "program": "our DFT code", "known_error": "In our tests on 61 crystals, our DFT code and VASP agreed within 0.05 eV on a centre and 1 point on a share nine times in ten, but another choice of orbitals often changes a share by 10 to 60% of itself, and typically moves a centre by 0.1 eV, or by 0.3 for an early metal's d and 0.7 for a metal's p."}, "notes": ["Our DFT code projects the states on free atoms' orbitals, made orthogonal by Löwdin's method, and our own script averages over energy, so counts and shares are approximate.", "A shell's centre is the mean energy of the middle 80% of its filled states, over all its element's atoms, and its marks are the means around their 10% and 90% points. Its count includes its share of the bonds, so a formally empty shell has one too.", "Energies are from the valence-band top, and states are counted down to −17 eV. A shell may have gaps between its marks, so its centre is a mean and needn't be a level. Weight in a distant band can pull a mark far out, and the centre too.", "The shares of the highest filled and the lowest empty state are means over any states that are degenerate with them. Those within 0.3 eV can differ, since a flatter band nearby can outweigh that state.", "The rest of the states lies in shells that aren't named, such as most elements' outer s, or in no orbital, as between the atoms.", "These states are calculated without spin–orbit coupling, which would split Bi 6p, In 5p and Se 4p.", "The remaining notes are on the crystal's structure and ground state.", "Without spin–orbit coupling, the gap in r²SCAN+rVV10 of a compound of Pb, Bi or Po can be far wider than the real one, as it is in PbTe and Bi₂Te₃.", "With spin–orbit coupling a gap in r²SCAN+rVV10 is usually too narrow, so it needn't be nearer the real one than the gap without."], "caution": "The crystal's structure or ground state is in some doubt; see the notes after the results.", "structure": {"cell": {"a": 12.941, "b": 13.558, "c": 7.114, "beta": 111.82}, "sites": [["Bi", "4e", 0, 0.0926, 0.25], ["In", "8f", 0.1039, 0.4107, 0.1407], ["Al", "4e", 0, 0.8284, 0.25], ["Se", "8f", 0.1316, 0.0656, 0.6798], ["Se", "8f", 0.1309, 0.2299, 0.0687], ["Se", "8f", 0.1248, 0.4121, 0.5242]], "relaxed_in": "r²SCAN+rVV10", "starting_structure": "a calculated one from the Alexandria database"}, "values": {"filled_shells": {"Bi 6s": {"electrons_per_atom": 2.0, "centre_eV": -9.93, "lower_mark_eV": -13.2, "upper_mark_eV": -3.5}, "Bi 6p": {"electrons_per_atom": 2.2, "centre_eV": null, "lower_mark_eV": null, "upper_mark_eV": -1.6}, "In 5s": {"electrons_per_atom": 1.0, "centre_eV": -5.88, "lower_mark_eV": -12.1, "upper_mark_eV": -3.6}, "In 5p": {"electrons_per_atom": 1.6, "centre_eV": null, "lower_mark_eV": null, "upper_mark_eV": -1.5}, "Al 3p": {"electrons_per_atom": 1.7, "centre_eV": null, "lower_mark_eV": null, "upper_mark_eV": -1.5}, "Se 4p": {"electrons_per_atom": 4.5, "centre_eV": -2.18, "lower_mark_eV": -4.8, "upper_mark_eV": -0.6}}, "shares_within_0.3_eV_of_the_valence_band_top_percent": {"Se 4p": 88, "Bi 6s": 6, "In 5p": 1, "Bi 6p": 1, "Al 3p": 1, "the rest": 3}, "shares_within_0.3_eV_of_the_conduction_band_bottom_percent": {"Se 4p": 30, "Bi 6p": 24, "In 5s": 24, "Al 3p": 8, "In 5p": 2, "the rest": 13}, "shares_of_the_highest_filled_state_percent": {"Se 4p": 88, "Bi 6s": 6, "Al 3p": 1, "In 5p": 1, "Bi 6p": 1, "the rest": 3}, "shares_of_the_lowest_empty_state_percent": {"Se 4p": 29, "In 5s": 26, "Bi 6p": 23, "Al 3p": 10, "the rest": 12}}, "ground_state": {"method": "r²SCAN+rVV10", "program": "our DFT code", "energy_above_hull_meV_per_atom": 71, "magnetic_order": "none"}, "notes_on_the_results": {"notes": ["Part of Bi 6p lies far down, among the s bands, which pull its lower mark down to −9.5 eV, and can pull its centre too, which comes out at −3.39 eV, so neither is given as a value.", "Part of In 5p lies far down, among the s bands, which pull its lower mark down to −12.8 eV, and can pull its centre too, which comes out at −5.34 eV, so neither is given as a value.", "Part of Al 3p lies far down, among the s bands, which pull its lower mark down to −12.8 eV, and can pull its centre too, which comes out at −6.01 eV, so neither is given as a value.", "The remaining notes are on the crystal's structure and ground state.", "The ground state's band edges weren't searched for again with spin–orbit coupling, so its gap with that may be too wide."]}, "run_times": {"this_property": ["Our DFT code, r²SCAN+rVV10 single point with density of states (20 atoms, 36 k-points, 441-point k-mesh for the density of states): 90 s on 16 vCPUs (AMD EPYC)."]}}